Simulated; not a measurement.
{"formula": "RbMnCl3·2H2O", "space_group": "P-1", "property": "relaxed structure and formation energy", "method": {"name": "r²SCAN+U (U = 1.7 eV on Mn)", "program": "dft", "known_error": "On oxides and halides with a U in our tests, it missed measured formation enthalpies by 0.03 eV per atom and volumes by 1% on average. Its competing phases and elements may have used any of our builds. Put on one zero, their energies agreed within 0.13 meV per atom in nine of ten, but about one magnetic run in fifty ended in another state."}, "notes": ["The hull is built from a list of measured and predicted phases of these elements, in the same method. Most of those were relaxed by a learned potential and then loosely by DFT, which in a few left the potential's cell as it was.", "The energies of the metals with a U, and of O₂, F₂ and Cl₂, each have a shift that is fitted to measured formation enthalpies.", "The formation energy leaves out zero-point energy, which matters with so much hydrogen.", "A label such as O1 counts that element's sites, in the structure's order.", "The formation energy is relative to bcc Rb, Mn's fitted energy, O₂'s fitted energy, H₂ molecules and Cl₂'s fitted energy.", "Our list of phases has no other structure of this formula, so none was compared.", "Its gap is called direct or indirect in the zone of the magnetic cell, which is twice as large as the crystal's primitive cell and folds its bands.", "In our tests on five chlorides and bromides, the gap in r²SCAN with a U was up to 1.5 eV too narrow.", "r²SCAN+U can choose the wrong magnetic order, or give one to a crystal that really has none."], "values": {"formation_energy_eV_per_atom": -1.472, "energy_above_hull_meV_per_atom": 0, "band_gap_eV": 4.59, "gap_is_direct": false, "least_direct_gap_eV": 4.61, "density_g_per_cm3": 2.63, "volume_Å3_per_atom": 16.25, "magnetic_order": "antiferromagnetic", "kind_of_order_is_decided_in_this_method": true, "net_moment_μB_per_formula_unit": 0.0, "dimensions_of_bonding": 3, "is_polar": false, "nearest_neighbours_Å": {"O–H": 0.97, "Mn–O": 2.16, "H–Cl": 2.18, "Rb–Cl": 3.27}, "neighbours": {"Rb": "8 Cl at 3.27 to 3.58 Å and 2 O at 3.66 Å [2 more O at 3.85 to 3.90 Å]", "Mn": "2 O at 2.16 and 2.18 Å (177° apart) and 4 Cl at 2.51 to 2.63 Å [MnO₂Cl₄ octahedron, angles 86 to 93°]", "O1 and O2": "2 H at 0.97 to 0.98 Å (106 to 107° apart), 1 Mn at 2.16 to 2.18 Å and 1 Rb at 3.66 Å", "H1 and H2": "1 O at 0.97 Å, facing 1 Cl at 2.25 to 2.35 Å (O–H···Cl 156 to 166°)", "H3 and H4": "1 O at 0.98 Å, facing 1 Cl at 2.18 to 2.19 Å (O–H···Cl 174 to 180°)", "Cl1 and Cl3": "1 H at 2.18 to 2.19 Å (bonded to another atom), 1 Mn at 2.51 to 2.52 Å and 3 Rb at 3.27 to 3.57 Å", "Cl2": "1 H at 2.25 Å (bonded to another atom), 2 Mn at 2.54 and 2.63 Å (Mn–Cl–Mn 94°) and 2 Rb at 3.32 and 3.58 Å"}, "shortest_distances_of_other_pairs_Å": {"Mn–Mn": 3.79}, "lowest_mixture_of_other_formulas": [{"formula": "MnCl2·4H2O", "space_group": "P2_1/c", "share_of_atoms": 0.455, "formation_energy_eV_per_atom": -1.216, "structure_is_from": "the Materials Project"}, {"formula": "Rb3Mn2Cl7", "space_group": "I4/mmm", "share_of_atoms": 0.364, "formation_energy_eV_per_atom": -1.981, "structure_is_from": "the Materials Project"}, {"formula": "H2O", "space_group": "Cmc2_1", "share_of_atoms": 0.182, "formation_energy_eV_per_atom": -1.094, "structure_is_from": "the Materials Project"}], "energy_above_that_mixture_meV_per_atom": 0}, "measured": ["Measured at an unlisted temperature: a = 6.650 Å, b = 7.010 Å, c = 9.030 Å, α = 92.30°, β = 109.40° and γ = 112.90° (Acta Chemica Scandinavica 24, 3422, 1970; COD 1527593). The relaxed volume is 0.4% smaller. In the measured cell, the relaxed fractional coordinates put every atom but H within 0.09 Å of its measured place, and every H within 0.33 Å. A measured place of H is often rough, above all where it was found with X-rays, which hardly see H and put it too near the atom that it is bonded to.", "Measured: density 2.6 g/cm³ (β, 293 K, flotation).", "Measured: volume 16.31 Å³/atom (diffraction)."], "structure": {"cell": {"a": 6.579, "b": 7.024, "c": 8.997, "alpha": 91.91, "beta": 108.27, "gamma": 113.06}, "sites": [["Rb", "2i", 0.24, 0.0642, 0.3291], ["Mn", "2i", 0.4989, 0.3309, 0.8308], ["O", "2i", 0.2487, 0.7523, 0.999], ["O", "2i", 0.2439, 0.4251, 0.6701], ["H", "2i", 0.0866, 0.7164, 0.9907], ["H", "2i", 0.1239, 0.4544, 0.694], ["H", "2i", 0.2491, 0.4735, 0.5704], ["H", "2i", 0.2687, 0.8158, 0.9065], ["Cl", "2i", 0.2601, 0.5801, 0.3465], ["Cl", "2i", 0.2545, 0.2816, 0.0085], ["Cl", "2i", 0.2728, 0.9533, 0.693]], "relaxed_in": "r²SCAN+U (U = 1.7 eV on Mn)", "before_relaxation": {"source": "a measured one from the Crystallography Open Database", "space_group": "P-1", "cell": {"a": 6.65, "b": 7.01, "c": 9.03, "alpha": 92.3, "beta": 109.4, "gamma": 112.9}, "sites": [["Rb", "2i", 0.244, 0.066, 0.323], ["Mn", "2i", 0.498, 0.331, 0.829], ["O", "2i", 0.243, 0.749, 0.991], ["O", "2i", 0.246, 0.438, 0.668], ["H", "2i", 0.081, 0.685, 0.961], ["H", "2i", 0.14, 0.459, 0.69], ["H", "2i", 0.235, 0.464, 0.569], ["H", "2i", 0.278, 0.817, 0.914], ["Cl", "2i", 0.256, 0.574, 0.338], ["Cl", "2i", 0.258, 0.287, 0.005], ["Cl", "2i", 0.271, 0.959, 0.687]]}}, "notes_on_the_results": {"notes": ["DFT took every step of the relaxation. Its relaxation looked for no distortion of lower symmetry, except any that an order of spins or orbitals brings. A separate calculation of its harmonic phonons, in the same method, gave an imaginary mode. That may mean that the crystal would distort at 0 K, but in a metal or a magnet it can also be only an error of that calculation. These values are for the structure as given.", "Through its 2 O and 4 Cl, Mn shares an edge with 1 Mn. That count leaves out Rb.", "Occupations of the d shells' natural orbitals, out of 1 for each spin, with U = 1.7 eV on Mn: Mn, majority 1.00 × 3, 0.99 × 2 and minority 0.09, 0.08, 0.03, 0.02 × 2."]}, "run_times": {"relaxation_and_ground_state": ["The learned potential PET-OMat, first guess at the structure, which DFT may not use (22 atoms): 33 s on 4 vCPUs (AMD EPYC).", "r²SCAN+U single point, 47 runs (spin-polarised): from 7 s (22 atoms, 36 k-points, light settings) to 50 s (44 atoms, 72 k-points) on 16 vCPUs (AMD EPYC), summing to 12 min.", "r²SCAN+U relaxation, 4 runs (22 atoms, spin-polarised): from 11 s (36 k-points, 2 steps) to 20 s (24 k-points, 7 steps) on 16 vCPUs (AMD EPYC), summing to 64 s.", "r²SCAN+U single point with band energies, 2 runs (44 atoms, 72 k-points, spin-polarised): 58 s (bands at 51 k-points) and 2.5 min (bands at 94 k-points) on 16 vCPUs (AMD EPYC).", "Together these used 4.3 vCPU-hours."]}}